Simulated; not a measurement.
{"formula": "CsLiSO4", "space_group": "P2_1/c", "property": "infrared spectrum", "method": {"name": "r²SCAN, from the harmonic vibrations at Γ and the Born charges", "program": "dft", "known_error": "In our tests of r²SCAN on 200 measured infrared and Raman lines of 41 crystals, half of the frequencies were within 1.6% and nine in ten within 7%, soft ones worst, but no intensity was compared with a measurement."}, "notes": ["By symmetry, the optical modes are 21Ag + 21Bg, seen in Raman spectra alone; and 20Au + 19Bu, seen in infrared spectra alone.", "Only a few kinds of bond are examined in naming a mode's motion, so it may also stretch others.", "The lines are at their harmonic, transverse frequencies. Stability away from Γ wasn't calculated. Intensities are areas, averaged over directions and for a mole of the formula as it's written. A relative one has the largest as 100, and is null where symmetry forbids the line. Brackets give the direction of the field that is absorbed. Only the main shares of the kinetic energy are given.", "The remaining notes are on the crystal's structure and ground state.", "The gap in r²SCAN is typically 20 to 30% too narrow, by our tests."], "caution": "Some of these results are doubtful; see the notes after them.", "structure": {"cell": {"a": 5.44, "b": 8.904, "c": 10.833, "beta": 119.86}, "sites": [["Cs", "4e", 0.0358, -0.0012, 0.2801], ["Li", "4e", 0.3381, 0.6781, 0.5846], ["S", "4e", 0.3271, 0.2013, 0.0815], ["O", "4e", 0.0362, 0.2532, 0.9788], ["O", "4e", 0.3359, 0.0358, 0.0862], ["O", "4e", 0.4087, 0.2392, 0.7243], ["O", "4e", 0.4742, 0.7415, 0.964]], "relaxed_in": "r²SCAN", "starting_structure": "a calculated one from the Materials Project"}, "values": {"infrared_active_lines": 39, "strongest_line_cm-1": 1117, "its_intensity_km_per_mol": 780, "total_intensity_km_per_mol": 3442, "highest_polar_longitudinal_frequency_cm-1": 1216, "lines": [{"frequency_cm-1": 33, "symmetry": "Ag", "relative_intensity": null, "raman_active": true, "kinetic_energy": "Cs 50%, O 39%"}, {"frequency_cm-1": 40, "symmetry": "Bg", "relative_intensity": null, "raman_active": true, "kinetic_energy": "O 61%, Cs 35%"}, {"frequency_cm-1": 41, "symmetry": "Au (∥ b)", "relative_intensity": 0, "raman_active": false, "kinetic_energy": "O 53%, Cs 34%"}, {"frequency_cm-1": 49, "symmetry": "Bg", "relative_intensity": null, "raman_active": true, "kinetic_energy": "Cs 91%"}, {"frequency_cm-1": 50, "symmetry": "Au (∥ b)", "relative_intensity": 0, "raman_active": false, "kinetic_energy": "Cs 97%"}, {"frequency_cm-1": 51, "symmetry": "Bu (⊥ b)", "relative_intensity": 0, "raman_active": false, "kinetic_energy": "Cs 62%, O 37%"}, {"frequency_cm-1": 51, "symmetry": "Ag", "relative_intensity": null, "raman_active": true, "kinetic_energy": "Cs 95%"}, {"frequency_cm-1": 53, "symmetry": "Au (∥ b)", "relative_intensity": 0, "raman_active": false, "kinetic_energy": "Cs 77%, O 19%"}, {"frequency_cm-1": 53, "symmetry": "Ag", "relative_intensity": null, "raman_active": true, "kinetic_energy": "Cs 91%"}, {"frequency_cm-1": 61, "symmetry": "Bg", "relative_intensity": null, "raman_active": true, "kinetic_energy": "Cs 91%"}, {"frequency_cm-1": 63, "symmetry": "Bu (⊥ b)", "relative_intensity": 2, "raman_active": false, "kinetic_energy": "O 66%, Cs 25%"}, {"frequency_cm-1": 68, "symmetry": "Bg", "relative_intensity": null, "raman_active": true, "kinetic_energy": "Cs 53%, O 43%"}, {"frequency_cm-1": 69, "symmetry": "Ag", "relative_intensity": null, "raman_active": true, "kinetic_energy": "Cs 51%, O 38%"}, {"frequency_cm-1": 79, "symmetry": "Bu (⊥ b)", "relative_intensity": 4, "raman_active": false, "kinetic_energy": "O 42%, Cs 40%, S 15%"}, {"frequency_cm-1": 84, "symmetry": "Ag", "relative_intensity": null, "raman_active": true, "kinetic_energy": "O 77%"}, {"frequency_cm-1": 88, "symmetry": "Bu (⊥ b)", "relative_intensity": 3, "raman_active": false, "kinetic_energy": "O 52%, Cs 34%"}, {"frequency_cm-1": 89, "symmetry": "Au (∥ b)", "relative_intensity": 3, "raman_active": false, "kinetic_energy": "O 53%, Cs 27%, S 18%", "motion": "shifts SO₄ groups"}, {"frequency_cm-1": 93, "symmetry": "Ag", "relative_intensity": null, "raman_active": true, "kinetic_energy": "O 73%, S 20%", "motion": "shifts SO₄ groups"}, {"frequency_cm-1": 95, "symmetry": "Bg", "relative_intensity": null, "raman_active": true, "kinetic_energy": "O 69%, Cs 19%"}, {"frequency_cm-1": 97, "symmetry": "Bu (⊥ b)", "relative_intensity": 0, "raman_active": false, "kinetic_energy": "O 71%, S 22%", "motion": "shifts SO₄ groups"}, {"frequency_cm-1": 105, "symmetry": "Au (∥ b)", "relative_intensity": 0, "raman_active": false, "kinetic_energy": "O 85%", "motion": "turns SO₄ groups"}, {"frequency_cm-1": 112, "symmetry": "Ag", "relative_intensity": null, "raman_active": true, "kinetic_energy": "O 77%, S 20%", "motion": "shifts SO₄ groups"}, {"frequency_cm-1": 122, "symmetry": "Bg", "relative_intensity": null, "raman_active": true, "kinetic_energy": "O 84%", "motion": "turns SO₄ groups"}, {"frequency_cm-1": 127, "symmetry": "Ag", "relative_intensity": null, "raman_active": true, "kinetic_energy": "O 91%", "motion": "turns SO₄ groups"}, {"frequency_cm-1": 129, "symmetry": "Bu (⊥ b)", "relative_intensity": 0, "raman_active": false, "kinetic_energy": "O 79%, Cs 17%", "motion": "turns SO₄ groups"}, {"frequency_cm-1": 131, "symmetry": "Au (∥ b)", "relative_intensity": 0, "raman_active": false, "kinetic_energy": "O 91%", "motion": "turns SO₄ groups"}, {"frequency_cm-1": 134, "symmetry": "Bu (⊥ b)", "relative_intensity": 0, "raman_active": false, "kinetic_energy": "O 86%", "motion": "turns SO₄ groups"}, {"frequency_cm-1": 140, "symmetry": "Bg", "relative_intensity": null, "raman_active": true, "kinetic_energy": "O 80%", "motion": "turns SO₄ groups"}, {"frequency_cm-1": 143, "symmetry": "Bg", "relative_intensity": null, "raman_active": true, "kinetic_energy": "O 69%, S 28%", "motion": "shifts SO₄ groups"}, {"frequency_cm-1": 147, "symmetry": "Au (∥ b)", "relative_intensity": 0, "raman_active": false, "kinetic_energy": "O 92%", "motion": "turns SO₄ groups"}, {"frequency_cm-1": 160, "symmetry": "Ag", "relative_intensity": null, "raman_active": true, "kinetic_energy": "O 80%, S 18%"}, {"frequency_cm-1": 163, "symmetry": "Au (∥ b)", "relative_intensity": 0, "raman_active": false, "kinetic_energy": "O 66%, S 33%", "motion": "shifts SO₄ groups"}, {"frequency_cm-1": 188, "symmetry": "Bg", "relative_intensity": null, "raman_active": true, "kinetic_energy": "O 68%, S 31%", "motion": "shifts SO₄ groups"}, {"frequency_cm-1": 386, "symmetry": "Ag", "relative_intensity": null, "raman_active": true, "kinetic_energy": "Li 85%"}, {"frequency_cm-1": 389, "symmetry": "Bg", "relative_intensity": null, "raman_active": true, "kinetic_energy": "Li 87%"}, {"frequency_cm-1": 396, "symmetry": "Au (∥ b)", "relative_intensity": 21, "raman_active": false, "kinetic_energy": "Li 78%, O 22%"}, {"frequency_cm-1": 400, "symmetry": "Bu (⊥ b)", "relative_intensity": 23, "raman_active": false, "kinetic_energy": "Li 70%, O 29%"}, {"frequency_cm-1": 402, "symmetry": "Au (∥ b)", "relative_intensity": 0, "raman_active": false, "kinetic_energy": "Li 54%, O 46%"}, {"frequency_cm-1": 406, "symmetry": "Ag", "relative_intensity": null, "raman_active": true, "kinetic_energy": "Li 67%, O 33%"}, {"frequency_cm-1": 406, "symmetry": "Bg", "relative_intensity": null, "raman_active": true, "kinetic_energy": "Li 58%, O 42%"}, {"frequency_cm-1": 420, "symmetry": "Bu (⊥ b)", "relative_intensity": 4, "raman_active": false, "kinetic_energy": "Li 51%, O 49%"}, {"frequency_cm-1": 424, "symmetry": "Bu (⊥ b)", "relative_intensity": 30, "raman_active": false, "kinetic_energy": "Li 70%, O 29%"}, {"frequency_cm-1": 425, "symmetry": "Ag", "relative_intensity": null, "raman_active": true, "kinetic_energy": "Li 53%, O 47%"}, {"frequency_cm-1": 431, "symmetry": "Bg", "relative_intensity": null, "raman_active": true, "kinetic_energy": "Li 68%, O 31%"}, {"frequency_cm-1": 440, "symmetry": "Au (∥ b)", "relative_intensity": 0, "raman_active": false, "kinetic_energy": "O 72%, Li 27%", "motion": "bends SO₄ groups"}, {"frequency_cm-1": 452, "symmetry": "Ag", "relative_intensity": null, "raman_active": true, "kinetic_energy": "O 70%, Li 29%", "motion": "bends SO₄ groups"}, {"frequency_cm-1": 453, "symmetry": "Bg", "relative_intensity": null, "raman_active": true, "kinetic_energy": "O 73%, Li 26%", "motion": "bends SO₄ groups"}, {"frequency_cm-1": 453, "symmetry": "Au (∥ b)", "relative_intensity": 8, "raman_active": false, "kinetic_energy": "Li 68%, O 30%"}, {"frequency_cm-1": 459, "symmetry": "Bu (⊥ b)", "relative_intensity": 12, "raman_active": false, "kinetic_energy": "O 62%, Li 37%", "motion": "bends SO₄ groups"}, {"frequency_cm-1": 468, "symmetry": "Au (∥ b)", "relative_intensity": 0, "raman_active": false, "kinetic_energy": "O 59%, Li 40%", "motion": "bends SO₄ groups"}, {"frequency_cm-1": 471, "symmetry": "Bu (⊥ b)", "relative_intensity": 11, "raman_active": false, "kinetic_energy": "O 63%, Li 36%", "motion": "bends SO₄ groups"}, {"frequency_cm-1": 471, "symmetry": "Ag", "relative_intensity": null, "raman_active": true, "kinetic_energy": "O 73%, Li 27%", "motion": "bends SO₄ groups"}, {"frequency_cm-1": 474, "symmetry": "Bg", "relative_intensity": null, "raman_active": true, "kinetic_energy": "O 69%, Li 30%", "motion": "bends SO₄ groups"}, {"frequency_cm-1": 611, "symmetry": "Bu (⊥ b)", "relative_intensity": 3, "raman_active": false, "kinetic_energy": "O 69%, S 24%", "motion": "bends SO₄ groups"}, {"frequency_cm-1": 612, "symmetry": "Bg", "relative_intensity": null, "raman_active": true, "kinetic_energy": "O 72%, S 22%", "motion": "bends SO₄ groups"}, {"frequency_cm-1": 612, "symmetry": "Ag", "relative_intensity": null, "raman_active": true, "kinetic_energy": "O 70%, S 23%", "motion": "bends SO₄ groups"}, {"frequency_cm-1": 613, "symmetry": "Au (∥ b)", "relative_intensity": 0, "raman_active": false, "kinetic_energy": "O 70%, S 22%", "motion": "bends SO₄ groups"}, {"frequency_cm-1": 617, "symmetry": "Bg", "relative_intensity": null, "raman_active": true, "kinetic_energy": "O 72%, S 23%", "motion": "bends SO₄ groups"}, {"frequency_cm-1": 619, "symmetry": "Bu (⊥ b)", "relative_intensity": 3, "raman_active": false, "kinetic_energy": "O 69%, S 26%", "motion": "bends SO₄ groups"}, {"frequency_cm-1": 621, "symmetry": "Au (∥ b)", "relative_intensity": 3, "raman_active": false, "kinetic_energy": "O 77%, S 22%", "motion": "bends SO₄ groups"}, {"frequency_cm-1": 621, "symmetry": "Ag", "relative_intensity": null, "raman_active": true, "kinetic_energy": "O 70%, S 24%", "motion": "bends SO₄ groups"}, {"frequency_cm-1": 627, "symmetry": "Bu (⊥ b)", "relative_intensity": 1, "raman_active": false, "kinetic_energy": "O 72%, S 25%", "motion": "bends SO₄ groups"}, {"frequency_cm-1": 633, "symmetry": "Au (∥ b)", "relative_intensity": 4, "raman_active": false, "kinetic_energy": "O 69%, S 23%", "motion": "bends SO₄ groups"}, {"frequency_cm-1": 646, "symmetry": "Ag", "relative_intensity": null, "raman_active": true, "kinetic_energy": "O 69%, S 21%", "motion": "bends SO₄ groups"}, {"frequency_cm-1": 656, "symmetry": "Bg", "relative_intensity": null, "raman_active": true, "kinetic_energy": "O 72%, S 18%", "motion": "bends SO₄ groups"}, {"frequency_cm-1": 1011, "symmetry": "Ag", "relative_intensity": null, "raman_active": true, "kinetic_energy": "O 99%", "motion": "stretches S–O symmetrically"}, {"frequency_cm-1": 1014, "symmetry": "Bu (⊥ b)", "relative_intensity": 0, "raman_active": false, "kinetic_energy": "O 98%", "motion": "stretches S–O symmetrically"}, {"frequency_cm-1": 1014, "symmetry": "Bg", "relative_intensity": null, "raman_active": true, "kinetic_energy": "O 98%", "motion": "stretches S–O symmetrically"}, {"frequency_cm-1": 1015, "symmetry": "Au (∥ b)", "relative_intensity": 0, "raman_active": false, "kinetic_energy": "O 98%", "motion": "stretches S–O symmetrically"}, {"frequency_cm-1": 1101, "symmetry": "Bu (⊥ b)", "relative_intensity": 97, "raman_active": false, "kinetic_energy": "O 55%, S 45%", "motion": "stretches S–O antisymmetrically"}, {"frequency_cm-1": 1104, "symmetry": "Ag", "relative_intensity": null, "raman_active": true, "kinetic_energy": "O 55%, S 45%", "motion": "stretches S–O antisymmetrically"}, {"frequency_cm-1": 1106, "symmetry": "Bg", "relative_intensity": null, "raman_active": true, "kinetic_energy": "O 55%, S 45%", "motion": "stretches S–O antisymmetrically"}, {"frequency_cm-1": 1109, "symmetry": "Au (∥ b)", "relative_intensity": 0, "raman_active": false, "kinetic_energy": "O 55%, S 45%", "motion": "stretches S–O antisymmetrically"}, {"frequency_cm-1": 1117, "symmetry": "Bu (⊥ b)", "relative_intensity": 100, "raman_active": false, "kinetic_energy": "O 57%, S 43%", "motion": "stretches S–O antisymmetrically"}, {"frequency_cm-1": 1120, "symmetry": "Ag", "relative_intensity": null, "raman_active": true, "kinetic_energy": "O 57%, S 43%", "motion": "stretches S–O antisymmetrically"}, {"frequency_cm-1": 1131, "symmetry": "Au (∥ b)", "relative_intensity": 87, "raman_active": false, "kinetic_energy": "O 58%, S 42%", "motion": "stretches S–O antisymmetrically"}, {"frequency_cm-1": 1154, "symmetry": "Bg", "relative_intensity": null, "raman_active": true, "kinetic_energy": "O 57%, S 43%", "motion": "stretches S–O antisymmetrically"}, {"frequency_cm-1": 1154, "symmetry": "Ag", "relative_intensity": null, "raman_active": true, "kinetic_energy": "O 57%, S 43%", "motion": "stretches S–O antisymmetrically"}, {"frequency_cm-1": 1177, "symmetry": "Bu (⊥ b)", "relative_intensity": 0, "raman_active": false, "kinetic_energy": "O 58%, S 42%", "motion": "stretches S–O antisymmetrically"}, {"frequency_cm-1": 1188, "symmetry": "Au (∥ b)", "relative_intensity": 14, "raman_active": false, "kinetic_energy": "O 57%, S 43%", "motion": "stretches S–O antisymmetrically"}, {"frequency_cm-1": 1193, "symmetry": "Bg", "relative_intensity": null, "raman_active": true, "kinetic_energy": "O 57%, S 43%", "motion": "stretches S–O antisymmetrically"}]}, "ground_state": {"method": "r²SCAN", "program": "dft", "energy_above_hull_meV_per_atom": 0, "magnetic_order": "none"}, "notes_on_the_results": {"notes": ["The second strongest line, at 1101 cm⁻¹, is 97% as strong as the strongest, so a small error could make them change places.", "The Born charges, as means over directions and each element's atoms, are 1.33 for Cs, 1.15 for Li, 3.36 for S and −1.46 for O. A line's dipole needn't follow from the mean Born charges, since their principal values run from −2.39 to −0.95 for O."]}, "run_times": {"this_property": ["r²SCAN DFPT Γ-point phonons, permittivity and Born charges with their ground state (28 atoms, 24 k-points, further k-points of its own for the field's response): 1.9 min on 16 vCPUs (Intel Xeon)."]}}